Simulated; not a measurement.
{"formula": "Ta2Rh3Zn", "space_group": "P-3m1", "property": "relaxed structure and formation energy", "method": {"name": "r²SCAN", "program": "dft", "known_error": "On alloys and other crystals with few anions or none in our tests, it missed measured formation enthalpies by 0.05 eV per atom and volumes by 1.5% on average. Its competing phases and elements may have used any of our builds. Put on one zero, their energies agreed within 0.13 meV per atom in nine of ten, but about one magnetic run in fifty ended in another state."}, "notes": ["A learned potential took the relaxation's first steps, and DFT finished it. No distortion of lower symmetry was looked for, except any that an order of spins or orbitals brings, so the crystal may be unstable against one.", "The values with spin–orbit coupling rest on a further run, with no atom moved. All the others leave it out.", "The hull is built from a list of measured and predicted phases of these elements, in the same method. Most of those were relaxed by a learned potential and then loosely by DFT, which in a few left the potential's cell as it was.", "In our tests the cohesive energies of 22 transition metals missed by 0.4 eV per atom on average, and a compound carries its elements' errors in proportion.", "The states at the Fermi level are averaged over about 0.1 eV.", "A label such as Ta1 counts that element's sites, in the structure's order.", "The formation energy is relative to bcc Ta, fcc Rh and hcp Zn.", "Our list of phases has no other structure of this formula, so none was compared."], "structure": {"cell": {"a": 4.37, "c": 10.895}, "sites": [["Ta", "1a", 0, 0, 0], ["Ta", "1b", 0, 0, 0.5], ["Ta", "2d", "1/3", "2/3", 0.1628], ["Rh", "2c", 0, 0, 0.2587], ["Rh", "2d", "1/3", "2/3", 0.417], ["Rh", "2d", "1/3", "2/3", 0.8902], ["Zn", "2d", "1/3", "2/3", 0.6565]], "relaxed_in": "r²SCAN", "before_relaxation": {"source": "a calculated one from the Alexandria database", "space_group": "P-3m1", "cell": {"a": 4.412, "c": 10.955}, "sites": [["Ta", "1a", 0, 0, 0], ["Ta", "1b", 0, 0, 0.5], ["Ta", "2d", "1/3", "2/3", 0.1582], ["Rh", "2c", 0, 0, 0.258], ["Rh", "2d", "1/3", "2/3", 0.4164], ["Rh", "2d", "1/3", "2/3", 0.8903], ["Zn", "2d", "1/3", "2/3", 0.656]]}}, "values": {"formation_energy_eV_per_atom": -0.508, "energy_above_hull_meV_per_atom": 102, "cohesive_energy_eV_per_atom": 6.13, "band_gap_eV": 0.0, "states_at_fermi_level_per_eV_per_atom": 0.58, "unenhanced_sommerfeld_coefficient_mJ_per_K2_per_mol_of_atoms": 1.36, "density_g_per_cm3": 13.57, "volume_Å3_per_atom": 15.01, "magnetic_order": "none", "formation_energy_with_spin_orbit_eV_per_atom": -0.513, "band_gap_with_spin_orbit_eV": 0.0, "states_at_fermi_level_with_spin_orbit_per_eV_per_atom": 0.57, "dimensions_of_bonding": 3, "is_polar": false, "nearest_neighbours_Å": {"Rh–Zn": 2.55, "Ta–Rh": 2.59}, "neighbours": {"Ta1": "8 Rh (6 at 2.79 and 2 at 2.82 Å) and 6 Ta at 3.08 Å", "Ta2": "8 Rh (2 at 2.63 and 6 at 2.68 Å) and 6 Zn at 3.04 Å", "Ta3": "8 Rh at 2.59 to 2.97 Å, 3 Ta at 3.08 Å and 3 Zn at 3.20 Å", "Rh1": "5 Ta (1 at 2.63, 3 at 2.73 and 1 at 2.82 Å), 3 Zn at 2.69 Å and 6 Rh (3 at 3.00 and 3 at 3.06 Å)", "Rh2": "4 Zn (1 at 2.61 and 3 at 2.65 Å), 4 Ta (3 at 2.68 and 1 at 2.77 Å) and 6 Rh (3 at 3.06 and 3 at 3.10 Å)", "Rh3": "1 Zn at 2.55 Å, 7 Ta (3 at 2.59, 3 at 2.79 and 1 at 2.97 Å) and 3 Rh at 3.00 Å", "Zn": "8 Rh at 2.55 to 2.69 Å and 6 Ta (3 at 3.04 and 3 at 3.20 Å)"}, "lowest_mixture_of_other_formulas": [{"formula": "TaRh2Zn", "space_group": "I4/mmm", "share_of_atoms": 0.667, "formation_energy_eV_per_atom": -0.652, "structure_is_from": "OQMD"}, {"formula": "TaRh2", "space_group": "I4_1/amd", "share_of_atoms": 0.2, "formation_energy_eV_per_atom": -0.633, "structure_is_from": "our own calculations"}, {"formula": "Ta3Rh", "space_group": "Pm-3n", "share_of_atoms": 0.133, "formation_energy_eV_per_atom": -0.364, "structure_is_by_analogy": true}], "energy_above_that_mixture_meV_per_atom": 102}, "notes_on_the_results": {"notes": ["No lower state came from starting with parallel spins."]}, "run_times": {"relaxation_and_ground_state": ["The learned potential PET-MAD, first guess at the structure, which DFT may not use (12 atoms): 8 s on 4 vCPUs (AMD EPYC).", "r²SCAN single point, 5 runs (12 atoms): from 10 s (243 k-points, light settings) to 25 s (605 k-points) on 4 vCPUs (Intel Xeon), summing to 90 s.", "r²SCAN relaxation (12 atoms, 243 k-points, 5 steps): 9 s on 16 vCPUs (Intel Xeon).", "r²SCAN single point with band energies (12 atoms, 243 k-points, bands at 139 k-points): 20 s on 16 vCPUs (Intel Xeon).", "r²SCAN single point with density of states (12 atoms, 144 k-points, 1,152-point k-mesh for the density of states): 10 s on 16 vCPUs (Intel Xeon).", "r²SCAN+SOC single point with density of states (12 atoms, 144 k-points, 1,152-point k-mesh for the density of states): 33 s on 16 vCPUs (Intel Xeon).", "Together these used 26 vCPU-minutes."]}}